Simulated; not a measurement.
{"formula": "CuAlTeSe", "space_group": "I2_12_12_1", "property": "Pockels effect", "method": {"name": "r²SCAN perturbation theory for χ⁽²⁾, the Raman tensors, the Born charges and the vibrations at Γ, in a clamped cell at 0 K and at low optical frequency", "program": "The DFT code, with our own scripts for combining those by Veithen, Gonze and Ghosez's formula", "known_error": "In our tests on three crystals whose gaps in r²SCAN are under 1.5 eV, CdSe's r was 0.9 times the measured one, GaAs's 1.4 times, and CuCl's had the wrong sign."}, "notes": ["r is in Voigt's notation, with x, y and z along a, b and c. Symmetry gives the entries that aren't listed, and all change sign in the inverted crystal.", "Each largest value is over all polarisations of the light and directions of the field. The field's sense, which isn't given, is the one that makes r positive, and its parts' signs follow that.", "A field E changes the refractive index n by −n³rE/2.", "Copper's filled 3d levels lie too high in r²SCAN, which often makes the gap far too narrow, so the electrons' response may be several times too large.", "The values leave out spin–orbit coupling.", "The remaining notes are on the crystal's structure and ground state.", "r²SCAN puts Cu's and Ag's filled d levels too high, so such a compound's gap is typically 0.6 to 1.1 eV too narrow, and can close.", "With spin–orbit coupling a gap in r²SCAN is usually too narrow, so it needn't be nearer the real one than the gap without."], "values": {"largest_r_pm_per_V": 1.29, "largest_n3r_pm_per_V": 28.4, "largest_n3r_over_the_permittivity_along_the_field_pm_per_V": 2.95, "of_the_largest_r": {"light_polarised": "at θ = 51° from z and φ = 50° from x", "field": "at θ = 63° from z and φ = 37° from x", "electrons_part_pm_per_V": 0.78, "ions_part_pm_per_V": 0.51, "clamped_permittivity_along_the_field": 9.64, "vibrations_that_give_most": [{"frequency_cm-1": 143, "part_pm_per_V": 0.16, "kinetic_energy": "51% on Cu and 38% on Se"}, {"frequency_cm-1": 175, "part_pm_per_V": 0.13, "kinetic_energy": "47% on Se, 35% on Cu and 17% on Te"}, {"frequency_cm-1": 170, "part_pm_per_V": 0.11, "kinetic_energy": "65% on Se and 32% on Cu"}]}, "r_pm_per_V": {"r41": -1.23, "r52": -1.11, "r63": -0.98}, "electrons_parts_pm_per_V": {"r41": -0.68, "r52": -0.69, "r63": -0.69}, "ions_parts_pm_per_V": {"r41": -0.54, "r52": -0.42, "r63": -0.3}, "refractive_indices_for_light_polarised": {"along a": 2.793, "along b": 2.808, "along c": 2.798}}, "structure": {"cell": {"a": 5.835, "b": 5.831, "c": 11.495}, "sites": [["Cu", "4c", 0, 0.25, 0.1362], ["Al", "4c", 0, 0.25, 0.6341], ["Te", "4b", 0.25, 0.0091, 0], ["Se", "4a", 0.7447, 0, 0.25]], "relaxed_in": "r²SCAN", "starting_structure": "a calculated one from the Open Quantum Materials Database"}, "ground_state": {"method": "r²SCAN", "program": "dft", "energy_above_hull_meV_per_atom": 26, "magnetic_order": "none"}, "notes_on_the_results": {"notes": ["The electrons' response keeps r²SCAN's own gap, which is about 1.2 eV on its k-mesh, though a mesh can miss the band edges. The cell is clamped, as above its acoustic resonances, so the part that a piezoelectric strain adds is left out.", "The product n³r is largest for about the same light and field as r.", "The ratio of n³r to the clamped permittivity along the field is largest for about the same light and field as r."]}, "run_times": {"this_property": ["r²SCAN DFPT Raman tensors and χ⁽²⁾ with their ground state (8 atoms, 4×4×4 k-mesh, 8×8×8 k-mesh for the density and further k-points of its own for the field's response): 4.9 min on 16 vCPUs (AMD EPYC).", "r²SCAN DFPT Γ-point phonons, permittivity and Born charges with their ground state (8 atoms, 128 k-points, further k-points of its own for the field's response): 75 s on 16 vCPUs (AMD EPYC).", "Together these used 98 vCPU-minutes."]}}